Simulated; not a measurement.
{"formula": "Zr2CoCuZn", "space_group": "P2_1/m", "property": "magnetic ground state among collinear orders", "method": {"name": "r²SCAN", "program": "dft", "known_error": "On metals of V to Ni other than oxides and halides in our tests, it told rightly whether a magnet has a net moment or is an antiferromagnet in 82 of 96, made strong magnets' net moments 14% too large on average, and gave moments to 13 of 22 that have no magnetic order. Its competing phases and elements may have used any of our builds. Put on one zero, their energies agreed within 0.13 meV per atom in nine of ten, but about one magnetic run in fifty ended in another state."}, "notes": ["The moments are spins alone, and a site's is that within a sphere whose radius is about 0.4 of its atom's shortest bond.", "A label such as Zr1 counts that element's sites, in the structure's order.", "r²SCAN puts the magnetic metals Cr, Fe and Co too low in energy beside many of their compounds, so one that has been made can seem unstable, most of all where that element is among its competing phases.", "Plain r²SCAN's moments in the antiferromagnetic metals that we tested were about right where the measured ones are large, but 1 to 2 μB too high where those are about 2 μB or less. Plain r²SCAN also gives moments, small or large, to many metals that have no magnetic order."], "caution": "Some of these results are doubtful; see the notes after them.", "structure": {"cell": {"a": 5.951, "b": 4.097, "c": 7.05, "beta": 109.1}, "sites": [["Zr", "2e", 0.0242, 0.25, 0.2083], ["Zr", "2e", 0.6321, 0.25, 0.4033], ["Co", "2e", 0.1068, 0.25, 0.6062], ["Cu", "2e", 0.6735, 0.25, 0.814], ["Zn", "2e", 0.3492, 0.25, 0.9635]], "relaxed_in": "r²SCAN", "starting_structure": "a calculated one from the Alexandria database"}, "values": {"magnetic_order": "antiferromagnetic", "kind_of_order_is_decided_in_this_method": true, "net_moment_μB_per_formula_unit": 0.0, "site_moments_μB": {"Zr1": [0.05, -0.05], "Zr2": [0.09, -0.09], "Co": [0.92, -0.92]}, "list_of_orders": [{"order": "spins opposed in all of the Co–Co pairs at 2.59 Å, all at 5.81 Å, none at 6.36 Å and all at 7.02 Å", "energy_meV_per_magnetic_atom": -11.0}, {"order": "the ground state's order (spins opposed in all of the Co–Co pairs at 2.59 Å, all at 5.81 Å, all at 6.36 Å and none at 7.02 Å)", "energy_meV_per_magnetic_atom": -11.0}, {"order": "spins opposed in all of the Co–Co pairs at 2.59 Å, none at 5.81 Å, half at 6.36 Å and none at 7.02 Å (0.6 μB on Co)", "energy_meV_per_magnetic_atom": -4.9}, {"order": "spins opposed in all of the Co–Co pairs at 2.59 Å, none at 5.81 Å, half at 6.36 Å and all at 7.02 Å (0.6 μB on Co)", "energy_meV_per_magnetic_atom": -3.6}, {"order": "no moments", "energy_meV_per_magnetic_atom": 0}]}, "ground_state": {"method": "r²SCAN", "program": "dft", "energy_above_hull_meV_per_atom": 92}, "notes_on_the_results": {"notes": ["By their coarse meshes of k-points, the list's energies can be several meV off.", "Spins are opposed in all of the Co–Co pairs at 2.61 Å. The spins form alternating (010) layers, 2.0 Å apart.", "This is the lowest state found from 14 collinear starts. The list's distances and energies, per Co, are from rougher runs with fewer k-points, on the structure relaxed from parallel spins. With the two compared states relaxed and with the full k-points, this state lies 16.6 meV per Co below the state without moments."]}}